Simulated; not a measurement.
{"film": "amorphous In–Ga oxide (In:Ga = 3:1)", "defect": "an oxygen vacancy", "method": "Plane-wave PAW DFT in VASP 6.6.1, with the potentials In_d, Ga_d_GW, Zn, O and H, at 450 eV, in a periodic amorphous cell of about 72 metal atoms, made self-consistent at the one k-point (¼, ¼, ¼). Each run begins with a rough one in PBEsol, which in a charged cell gives a BRMIX warning, as it starts from neutral atoms. Every run is a single point at a structure that r²SCAN relaxed in our DFT code, in a cell that a learned potential had quenched. A defect's structure is a minimum from a search about one site. It needn't be the lowest there, nor its charge the stable one. The cell has one defect for about 100 O, and a uniform background cancels any charge. Its O are matched to the perfect film's by the least movement, which also names any vacant site, and a distance from the defect is from the nearest of that site and its H. r²SCAN and LAK are meta-GGAs, and HSE06 is a screened hybrid. A quadrupole coupling, as NMR sees it, is C_Q = eQV_zz/h, where V_zz is the largest principal value in size of the electric field gradient at the nucleus, with the atoms at rest and no spin. η is that tensor's asymmetry, from 0 to 1, and near 1 the sign of C_Q means little. Q is 2.85783 for ²H, −25.58 for ¹⁷O, 772 for ¹¹⁵In, 107 for ⁷¹Ga and 122 for ⁶⁷Zn, in mb (Pyykkö, Mol. Phys. 116, 1328, 2018), the last good to 8%. The cores are frozen, so their polarisation is left out. The atoms described are any H, any hydroxyl's O, the nearest metal to any H on metal and, where electrons are trapped, the nearby metal or pair of metals whose spheres gain most s electrons in r²SCAN. Beside an H, those must also match the metals that hold the electrons in our DFT code. If that leaves no O or no metal, the most changed one is added, which is that within 4 Å whose 1s level the defect moves most, up or down. In, Ga and Zn count as bonded to O within 2.65, 2.35 and 2.5 Å, and to H within 2.45, 2.2 and 2.25, and H to O within 1.3.", "film's_making": "The film is modelled by 8 cubic, periodic and stoichiometric cells of 180 atoms, with no surface and no hydrogen of their own. A learned potential cooled each from a melt, at 10 K/ps from 1,900 to 700 K, at no pressure. r²SCAN relaxed the cells to zero pressure, though a cube keeps a shear stress of about 1 GPa, and aged them: it put a vacancy (neutral, and +2) or a proton at each O, or a hydride beside each metal atom, relaxed, undid that and relaxed again, and kept any form that was over 0.04 eV lower with no O–O or metal–metal bond. A wider search can still find lower ones. A sputtered or ALD film isn't made so, and its structure may differ.", "known_errors": "Against PySCF's r²SCAN with all electrons in 11 small molecules, the gradients at In, Ga and Zn were on average 10 to 12% too small with the usual potentials, and 2 to 4% with semicore ones, which free the next s and p shells. With either they were about 4% too small at O, and 3% too large at H. In four cells of amorphous InGaZnO₄, semicore potentials raised In's by 10%, Ga's by 9% and Zn's by 4%. No value here is corrected for that. In five defects' cells with the usual potentials, a cutoff of 600 eV or four k-points moved an element's in r²SCAN by under 1% on average. No larger cell was tried, and no second code has repeated a film.", "lab_check": "Against seven measured couplings of Zn, Ga and O in crystalline oxides and hydroxides, r²SCAN's median miss was 20%, which misses our bar of 15%, LAK's 20% and HSE06's 18%. r²SCAN's were 20 to 26% too small at three Ga, 43% at the one Zn, and up to 17% too large at three O. With semicore potentials, which we tried afterwards, its median miss was 18%. We found none at In or H, or in a film.", "series": "Quadrupole couplings: oxygen vacancies in amorphous In–Ga oxide (In:Ga = 3:1)", "cell": {"name": "cell 1, site 98", "atoms_with_no_defect": "In54 Ga18 O108", "side_Å": 13.27, "film's_density_g/cm³": 6.51}, "charge": "0", "metals_about_the_vacant_site_in_the_perfect_film": "In2Ga", "atoms_within_4_Å_of_the_defect_or_described_below,_by_their_numbers_in_this_cell,_xyz_in_Å": "the vacant site: 0.00 0.00 0.00; Ga 64: -1.08 0.98 0.71; In 21: 1.07 -1.65 0.48; In 29: 0.74 0.76 -1.96; O 170: 1.37 -1.94 -1.54; O 108: 0.39 2.65 -0.95; O 128: -0.23 1.94 2.07; O 88: 2.35 -0.41 1.55; O 102: -2.43 -0.10 1.67; Ga 66: 1.28 0.90 2.51; O 169: -1.25 0.51 -2.66; O 145: -2.33 2.12 -0.05; O 178: -0.27 -2.86 1.53; O 113: 2.84 0.49 -1.56; O 177: 0.35 -0.53 3.39; In 52: -1.40 -1.53 2.84; O 79: 2.59 2.15 1.41; In 20: -3.07 1.35 -1.95; In 36: 3.85 0.60 0.46", "about_this_form": ["In r²SCAN this form's highest filled level lies 0.3 to 0.7 eV under the conduction edge. "], "nuclei": [{"nucleus": "¹⁷O of atom 170", "is": "the most changed O within 4 Å", "neighbours_(and_how_many_O_each_metal_has)": "In at 2.07 Å (4 O), In at 2.15 Å (6 O), In at 2.20 Å (6 O)", "from_the_defect_Å": 2.83, "in_the_perfect_film": "In at 2.05 Å (5 O), In at 2.11 Å (6 O), In at 2.15 Å (6 O)", "moved_from_there_Å": 0.15, "in_the_perfect_film_in_r²SCAN": {"C_Q_MHz": 3.26, "η": 0.07}, "C_Q_MHz": {"r²SCAN": 2.65, "LAK": 2.4, "HSE06": 2.81}, "η": {"r²SCAN": 0.57, "LAK": 0.46, "HSE06": 0.53}}, {"nucleus": "⁷¹Ga of atom 64", "is": "a metal with a share of the trapped electrons", "neighbours": "O at 1.85, 1.87 and 1.97 Å; nearest metal Ga at 2.97 Å", "from_the_defect_Å": 1.62, "in_the_perfect_film": "O at 1.82, 1.83, 1.84 and 1.92 Å; nearest metal Ga at 2.98 Å", "moved_from_there_Å": 0.22, "s_electrons_gained_in_r²SCAN": 0.08, "in_the_perfect_film_in_r²SCAN": {"C_Q_MHz": 17.6, "η": 0.64}, "C_Q_MHz": {"r²SCAN": 15.2, "LAK": 15.9, "HSE06": 15.9}, "η": {"r²SCAN": 0.5, "LAK": 0.46, "HSE06": 0.47}}], "other_atoms_within_4_Å": {"columns": "the atom (and its neighbours), its distance from the defect in Å, C_Q in MHz in the perfect film in r²SCAN, the same here in r²SCAN, LAK and HSE06, and η here in r²SCAN", "rows": ["In 21 (4 O, was 5 O) 2.02 -60 125 115 127 0.47", "In 29 (4 O, was 5 O) 2.23 227 -218 -215 -231 0.53", "O 108 (In2Ga) 2.84 5.03 5.22 4.93 5.43 0.41", "O 128 (InGa2) 2.84 6.25 6.40 6.02 6.60 0.33", "O 88 (In2Ga, was In3Ga) 2.85 2.31 3.42 3.22 3.57 0.34", "O 102 (In3Ga) 2.95 0.97 1.14 1.04 1.17 0.32", "Ga 66 (5 O) 2.96 15.9 11.9 11.9 12.2 0.65", "O 169 (In2Ga) 2.98 6.09 6.10 5.65 6.39 0.48", "O 145 (In2Ga) 3.15 4.46 4.58 4.33 4.78 0.95", "O 178 (In4) 3.26 1.62 2.23 2.20 2.21 0.84", "O 113 (In4) 3.28 1.41 -1.74 1.65 -1.73 0.91", "O 177 (In2Ga) 3.45 6.25 6.11 5.71 6.36 0.30", "In 52 (5 O) 3.52 -139 -126 -124 -133 0.98", "O 79 (In2Ga2) 3.65 1.45 1.90 1.78 2.04 0.77", "In 20 (6 O) 3.88 -99 -102 -101 -107 0.50", "In 36 (6 O) 3.93 253 277 274 290 0.65"]}, "run_times": ["r²SCAN ground state, with core levels and field gradients, in VASP, 2 runs (179 to 180 atoms): 640 to 792 s each on 16 vCPUs (AMD EPYC, Intel Xeon).", "LAK ground state, with core levels and field gradients, in VASP (179 atoms): 1,201 s on 16 vCPUs (AMD EPYC).", "HSE06 ground state, with core levels and field gradients, in VASP (179 atoms): 2,775 s on 16 vCPUs (AMD EPYC)."]}